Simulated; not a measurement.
{"formula": "NiPtF6", "space_group": "R-3", "property": "vacancy", "of": {"defect": "Ni vacancy", "charge": 0}, "method": {"name": "r²SCAN+U (U = 2.4 eV on Ni) supercell, relaxed in a fixed cell", "program": "dft", "known_error": ""}, "notes": ["It is in a ferromagnetic supercell of 104 atoms that repeats every 11.2 Å.", "With a U, the energy of elemental Ni has a shift that is fitted to measured formation enthalpies.", "In the compound the chemical potential of Ni is at most its element's, and wherever it is lower, the vacancy costs less by as much.", "Only the neutral defect was calculated, though in a crystal with a gap a charged one may cost less.", "The values leave out spin–orbit coupling.", "The remaining notes are on the crystal's structure and ground state.", "In our tests on five chlorides and bromides, the gap in r²SCAN with a U was up to 1.5 eV too narrow. We have tested no fluoride, whose gap may be several eV too narrow.", "With spin–orbit coupling a gap in r²SCAN+U is usually too narrow, so it needn't be nearer the real one than the gap without.", "r²SCAN+U can choose the wrong magnetic order, or give one to a crystal that really has none."], "caution": "Some of these results are doubtful; see the notes after them.", "structure": {"cell": {"a": 4.925, "c": 13.67}, "sites": [["Ni", "3a", 0, 0, 0], ["Pt", "3b", 0, 0, 0.5], ["F", "18f", 0.0061, 0.35, 0.2492]], "relaxed_in": "r²SCAN+U (U = 2.4 eV on Ni)", "starting_structure": "a measured one from the Crystallography Open Database"}, "values": {"formation_energy_with_its_atom_put_in_its_element_eV": 6.65, "element_as": "Ni's fitted energy", "change_of_net_moment_muB": -4.0}, "ground_state": {"method": "r²SCAN+U", "program": "dft", "energy_above_hull_meV_per_atom": 0, "magnetic_order": "ferromagnetic"}, "notes_on_the_results": {"notes": ["Relaxing moves the nearest atoms: 6 F by 0.04 Å outwards.", "The crystal's gap in r²SCAN+U is 2.78 eV, and the vacancy leaves 2.0 empty states about 0.2 eV above the valence band. Its filled levels lie up to about 0.2 eV above the valence band.", "If Ni's charge in the crystal is +2, as was assumed, its vacancy leaves two holes. A U can hold them on single atoms, so relaxations were started with them on chosen atoms, and with none chosen. In the lowest, no single atom with a U takes up much of them. Every start ended in that state. No start put a lone hole on a single anion. Other placements may be lower.", "A learned potential (PET-OMat) gave DFT its first guess, and found no other low minimum by pushing the atoms around this vacancy. Two further starting structures for DFT had a new bond between two of the vacancy's anions. Those gave no clearly lower form."]}, "run_times": {"this_property": ["The learned potential PET-OMat, relaxations of a supercell with a vacancy (103 atoms, 1 defect position): 97 s on 16 vCPUs (AMD EPYC).", "r²SCAN+U relaxation in a fixed cell, 7 runs (2×2×2 k-mesh, spin-polarised): from 62 s (103 atoms, 5 steps) to 4.3 min (103 atoms, 8 steps) on 16 vCPUs (AMD EPYC), summing to 21 min.", "r²SCAN+U single point (8 atoms, 104 k-points, spin-polarised): 22 s on 4 vCPUs (AMD EPYC).", "r²SCAN+U single point, 2 runs (spin-polarised): 15 s (8 atoms, 351 k-points) and 4.5 min (103 atoms, 3×3×3 k-mesh) on 16 vCPUs (AMD EPYC).", "Together these used 7.3 vCPU-hours.", "Its runs, timed or not, include those on the perfect crystal, but not any shared ones behind its element's energy."]}}